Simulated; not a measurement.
{"formula": "SrHf15O31", "space_group": "P1", "property": "band gap", "method": {"name": "HSE06, without phonons or spin–orbit coupling, but for the values that name the coupling", "program": "dft", "known_error": "In our tests on crystals other than halides to which it gave 4 to 6 eV, HSE06 missed 14 measured band gaps by 0.4 eV on average, nearly always too narrow, and 28 edges of absorption by as much, either way."}, "notes": ["Whether the gap is direct is left open, since the calculated cell is nearly 4 copies of a smaller one, whose bands it folds together.", "The change that spin–orbit coupling makes to the gap is from HSE06 made self-consistent with it."], "values": {"band_gap_eV": 4.8, "gap_type": null, "least_direct_gap_eV": null, "band_gap_with_spin_orbit_eV": 4.8}, "structure": {"cell": {"a": 6.851, "b": 7.955, "c": 10.365, "alpha": 90.05, "beta": 90.13, "gamma": 92.01}, "sites": [["Sr", "1a", 0.001, 0.0013, -0.0016], ["Hf", "1a", 0.0034, 0.0113, 0.5029], ["Hf", "1a", 0.0167, 0.443, 0.4629], ["Hf", "1a", 0.0172, 0.4473, 0.9665], ["Hf", "1a", 0.2492, 0.7626, 0.7147], ["Hf", "1a", 0.2622, 0.197, 0.2518], ["Hf", "1a", 0.2687, 0.1976, 0.7559], ["Hf", "1a", 0.2762, 0.758, 0.2232], ["Hf", "1a", 0.4928, 0.5069, 0.5105], ["Hf", "1a", 0.5, 0.5141, 0.0007], ["Hf", "1a", 0.5124, 0.9444, 0.9618], ["Hf", "1a", 0.5205, 0.9523, 0.4665], ["Hf", "1a", 0.7464, 0.2577, 0.2114], ["Hf", "1a", 0.7491, 0.6757, 0.2657], ["Hf", "1a", 0.7551, 0.2618, 0.7155], ["Hf", "1a", 0.7658, 0.6906, 0.7516], ["O", "1a", 0.0386, 0.6345, 0.3113], ["O", "1a", 0.0437, 0.2635, 0.1207], ["O", "1a", 0.0465, 0.6241, 0.8206], ["O", "1a", 0.0511, 0.2423, 0.6054], ["O", "1a", 0.2068, 0.6084, 0.07], ["O", "1a", 0.2145, 0.585, 0.5687], ["O", "1a", 0.2177, 0.9601, 0.3604], ["O", "1a", 0.2497, 0.967, 0.8481], ["O", "1a", 0.2932, 0.3792, 0.3924], ["O", "1a", 0.2964, 0.9766, 0.1198], ["O", "1a", 0.2961, 0.9936, 0.6005], ["O", "1a", 0.2979, 0.3695, 0.9039], ["O", "1a", 0.4514, 0.7003, 0.8575], ["O", "1a", 0.4643, 0.3425, 0.1496], ["O", "1a", 0.4675, 0.335, 0.6486], ["O", "1a", 0.4764, 0.712, 0.363], ["O", "1a", 0.5429, 0.1312, 0.3309], ["O", "1a", 0.5431, 0.7386, 0.6131], ["O", "1a", 0.5504, 0.736, 0.1199], ["O", "1a", 0.5591, 0.1332, 0.8294], ["O", "1a", 0.6946, 0.0745, 0.088], ["O", "1a", 0.7172, 0.463, 0.3674], ["O", "1a", 0.7211, 0.0821, 0.5746], ["O", "1a", 0.7218, 0.4656, 0.8645], ["O", "1a", 0.7632, 0.8519, 0.8936], ["O", "1a", 0.7919, 0.4977, 0.1078], ["O", "1a", 0.795, 0.4867, 0.6045], ["O", "1a", 0.7995, 0.8773, 0.3844], ["O", "1a", 0.9664, 0.8358, 0.6448], ["O", "1a", 0.968, 0.2137, 0.357], ["O", "1a", 0.9809, 0.2311, 0.8448]], "relaxed_in": "r²SCAN", "starting_structure": "a calculated one from the Open Quantum Materials Database"}, "ground_state": {"method": "r²SCAN", "program": "dft", "energy_above_hull_meV_per_atom": 69, "band_gap_eV": 3.74, "band_gap_with_spin_orbit_eV": 3.74, "magnetic_order": "none"}, "run_times": {"this_property": ["HSE06 single point with band energies (47 atoms, 12 k-points, bands at 6 k-points): 1.8 min on 32 vCPUs (AMD EPYC).", "HSE06 single point (47 atoms, 8 k-points): 80 s on 16 vCPUs (AMD EPYC).", "HSE06+SOC single point (47 atoms, 8 k-points): 6.5 min on 32 vCPUs (AMD EPYC).", "Together these used 4.8 vCPU-hours."]}}